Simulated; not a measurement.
{"formula": "Ca5As8", "space_group": "C2/m", "property": "relaxed structure and formation energy", "method": {"name": "r²SCAN+rVV10", "program": "dft", "known_error": "On compounds with a large volume per atom in our tests, it missed measured formation enthalpies by 0.06 eV per atom and volumes by 1.7% on average. Its competing phases and elements may have used any of our builds. Put on one zero, their energies agreed within 0.13 meV per atom in nine of ten, but about one magnetic run in fifty ended in another state."}, "notes": ["A learned potential took the relaxation's first steps, and DFT finished it. No distortion of lower symmetry was looked for, except any that an order of spins or orbitals brings, so the crystal may be unstable against one.", "The hull is built from a list of measured and predicted phases of these elements, in the same method. Most of those were relaxed by a learned potential and then loosely by DFT, which in a few left the potential's cell as it was.", "A label such as Ca1 counts that element's sites, in the structure's order.", "The formation energy is relative to fcc Ca and grey As.", "Our list of phases has no other structure of this formula, so none was compared."], "caution": "Some of these results are doubtful; see the notes after them.", "structure": {"cell": {"a": 7.152, "b": 12.343, "c": 7.767, "beta": 107.89}, "sites": [["Ca", "2a", 0, 0, 0], ["Ca", "4g", 0, 0.3277, 0], ["Ca", "4h", 0, 0.1658, 0.5], ["As", "4i", 0.2596, 0, 0.7498], ["As", "4i", 0.4446, 0, 0.3295], ["As", "8j", 0.2439, 0.3376, 0.7467]], "relaxed_in": "r²SCAN+rVV10", "before_relaxation": {"source": "a guess, made by putting other elements into another crystal's structure, and relaxing or resizing it with learned potentials", "space_group": "C2/m", "cell": {"a": 7.158, "b": 12.36, "c": 7.835, "beta": 107.76}, "sites": [["Ca", "2a", 0, 0, 0], ["Ca", "4g", 0, 0.3295, 0], ["Ca", "4h", 0, 0.1665, 0.5], ["As", "4i", 0.2581, 0, 0.747], ["As", "4i", 0.4433, 0, 0.3285], ["As", "8j", 0.2439, 0.3373, 0.7455]]}}, "values": {"formation_energy_eV_per_atom": -0.998, "energy_above_hull_meV_per_atom": 17, "cohesive_energy_eV_per_atom": 3.73, "band_gap_eV": 0.81, "gap_is_direct": false, "least_direct_gap_eV": 1.01, "density_g_per_cm3": 4.07, "volume_Å3_per_atom": 25.1, "magnetic_order": "none", "dimensions_of_bonding": 3, "is_polar": false, "nearest_neighbours_Å": {"As–As": 2.38, "Ca–As": 3.0}, "neighbours": {"Ca1": "6 As (4 at 3.00 and 2 at 3.07 Å) [2 more As at 3.41 Å]", "Ca2": "6 As (2 at 3.01 and 4 at 3.03 Å) [CaAs₆ octahedron, angles 83 to 96°; 2 more As at 3.44 Å]", "Ca3": "6 As at 3.03 Å [CaAs₆ octahedron, angles 87 to 95°]", "As1": "1 As at 2.38 Å and 5 Ca (4 at 3.03 and 1 at 3.07 Å)", "As2": "4 As (1 at 2.38, 2 at 2.39 and 1 at 2.52 Å)", "As3": "1 As at 2.39 Å and 5 Ca (1 at 3.00, 1 at 3.01 and 3 at 3.03 Å)"}, "lowest_mixture_of_other_formulas": [{"formula": "Ca2As3", "space_group": "P2/c", "share_of_atoms": 0.897, "formation_energy_eV_per_atom": -1.051, "structure_is_from": "the Materials Project"}, {"formula": "CaAs3", "space_group": "P-1", "share_of_atoms": 0.103, "formation_energy_eV_per_atom": -0.69, "structure_is_from": "the Materials Project"}], "energy_above_that_mixture_meV_per_atom": 17}, "notes_on_the_results": {"notes": ["Through their 6 As, Ca1 and Ca2 each share edges with 10 Ca, and corners with 4 Ca (Ca–As–Ca 176 to 177°). Through its 6 As, Ca3 shares edges with 9 Ca, and corners with 6 Ca (Ca–As–Ca 176 to 177°).", "The relaxed crystal is itself among the listed phases, one built by analogy with a form of Ca₅P₈.", "No moments survive from a start with parallel spins.", "The band gap is indirect, from Γ to a point near k = (0.67, 0, −0.53). The least direct gap lies at a point near k = (0.66, 0, −0.45). Here k is in the reciprocal axes of the conventional cell.", "At its size, the gap in r²SCAN+rVV10 is typically 20 to 40% too narrow, by our tests, and can be under half the real one."]}, "run_times": {"relaxation_and_ground_state": ["The learned potential PET-MAD, first guess at the structure, which DFT may not use (13 atoms): 11 s on 4 vCPUs (Intel Xeon).", "r²SCAN+rVV10 single point (13 atoms, 30 k-points, spin-polarised): 17 s on 4 vCPUs (AMD EPYC).", "r²SCAN+rVV10 single point (13 atoms, 135 k-points): 10 s on 16 vCPUs (AMD EPYC).", "r²SCAN+rVV10 relaxation (13 atoms, 63 k-points, 6 steps): 12 s on 16 vCPUs (AMD EPYC).", "r²SCAN+rVV10 single point with band energies, 3 runs (13 atoms, 84 k-points): from 8 s (bands at 16 k-points) to 25 s (bands at 136 k-points) on 16 vCPUs (AMD EPYC), summing to 42 s.", "Together these used 19 vCPU-minutes."]}}